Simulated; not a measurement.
{"formula": "La2Ti2O7", "space_group": "C2/m", "property": "refractive index and optical absorption", "method": {"name": "r²SCAN by independent particles, moved to HSE06's gap, without excitons, local fields, phonons or spin–orbit coupling", "program": "dft", "known_error": "In our tests on 54 crystals with direct gaps over 1.2 eV, it missed the refractive index measured below the gap by 3% on average, while Abbe numbers were about a quarter too high, and absorption near the edge was often only half the measured."}, "notes": ["r²SCAN misplaces the f levels of La, so the transitions from or to them are unreliable.", "The onsets share the error of HSE06's gap. In our tests on 35 oxides of early transition metals to which it gave over 4 eV, HSE06's gap was always wider than the measured one, mostly an edge of absorption, by 1.0 eV on average.", "Coordinates of k are in the reciprocal axes of the conventional cell.", "The remaining notes are on the crystal's structure and ground state.", "In a wide-gap oxide of Ti, V, Nb, Ta, Mo or W, the gap in r²SCAN is typically 0 to 15% below the measured edge of absorption, by our tests."], "caution": "The crystal's structure or ground state is in some doubt; see the notes after the results.", "values": {"refractive_index_at_long_wavelengths": 1.91, "electronic_permittivity": 3.65, "refractive_index_at_589_nm": 1.95, "refractive_index_at_589_nm_by_polarisation": {"at 31° from c": 1.92, "along b": 1.96, "at 43° from a": 1.97}, "birefringence_at_long_wavelengths": 0.041, "birefringence_at_589_nm": 0.043, "abbe_number": 35, "onset_of_direct_absorption_at_1_per_μm_eV": 5.83, "onset_above_band_gap_eV": 0.06, "onset_of_direct_absorption_at_10_per_μm_eV": 5.95, "direct_absorption_at_589_nm_per_μm": 0, "efficiency_of_an_ideal_solar_cell_0.5_μm_thick_by_direct_absorption_percent": 0.0}, "structure": {"cell": {"a": 7.484, "b": 9.592, "c": 5.157, "beta": 101.18}, "sites": [["La", "4g", 0, 0.3005, 0], ["Ti", "4i", 0.2292, 0, 0.418], ["O", "2c", 0, 0, 0.5], ["O", "4i", 0.3955, 0, 0.725], ["O", "8j", 0.2437, 0.1552, 0.2221]], "relaxed_in": "r²SCAN", "starting_structure": "a calculated one from the Alexandria database"}, "ground_state": {"method": "r²SCAN", "program": "dft", "energy_above_hull_meV_per_atom": 88, "magnetic_order": "none"}, "notes_on_the_results": {"notes": ["Every transition is moved up by 1.23 eV, which makes the least direct gap 5.82 eV, as in HSE06. The band gap in HSE06 is 5.77 eV, and without phonons nothing is absorbed between the two.", "The transition across r²SCAN's least direct gap, at the zone-boundary point k = (0, 1, 0.5), is allowed: its Kane energy 2|p|²/m is 1.27 eV, as a mean over polarisations.", "Some polarisation reaches 1 per μm at 5.82 eV, and at 5.92 eV all of them do, a spread of 0.10 eV. The first polarisation lies at 22° from c and the last along b, 90° apart.", "Up to 13 eV, the mean ε₂, smoothed, has peaks of 4.3 at 6.2 eV, 4.8 at 7.3 eV, 5.7 at 9.0 eV and 5.4 at 9.7 eV.", "The remaining notes are on the crystal's structure and ground state.", "The crystal lies 88 meV per atom above another structure of this formula, a measured one (COD 1001022) in space group P2_1."]}, "run_times": {"this_property": ["HSE06 single point with band energies (11 atoms, 36 k-points, bands at 6 k-points): 17 s on 16 vCPUs (AMD EPYC).", "r²SCAN single point with independent-particle optics, 2 runs (11 atoms, 96 k-points): 18 s (1 k-point for the optics, 58 empty bands) and 3.4 min (72 empty bands) on 4 vCPUs (AMD EPYC).", "Together these used 19 vCPU-minutes."]}}